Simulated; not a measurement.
{"formula": "GaAl3N4", "space_group": "Pmn2_1", "property": "piezoelectric response", "method": {"name": "r²SCAN, from the Berry phases and stresses of strained cells, the Born charges and the vibrations at Γ, at 0 K", "program": "dft", "known_error": "In our tests of r²SCAN on three crystals like wurtzite, d₃₃ was 2 to 20% from the measured one, and a soft crystal's coefficients, or those whose electrons' and atoms' parts largely cancel, can be much further off."}, "notes": ["The coefficients are the independent ones of one domain, in Voigt's notation, with x along a and y in the plane of a and b. e is for a held strain, and d for a free crystal.", "The remaining notes are on the crystal's structure and ground state.", "The gap in r²SCAN is typically 20 to 30% too narrow, by our tests."], "values": {"largest_longitudinal_e_C_per_m2": 1.23, "largest_longitudinal_d_pC_per_N": 4.0, "largest_shear_d_pC_per_N": 5.0, "size_of_hydrostatic_d_pC_per_N": 0.5, "largest_longitudinal_g_mV_m_per_N": 44.4, "largest_thickness_coupling_k2_percent": 4.4, "largest_shear_thickness_coupling_k2_percent": 4.3, "largest_clamped_film_e31f_C_per_m2": 0.85, "largest_harvesting_figure_GPa": 8.3, "e_C_per_m2": {"e15": -0.32, "e24": -0.32, "e31": -0.53, "e32": -0.54, "e33": 1.23}, "d_pC_per_N": {"d15": -2.8, "d24": -2.8, "d31": -1.8, "d32": -1.8, "d33": 4.0}, "elastic_constants_GPa": {"C11": 396, "C12": 137, "C13": 102, "C22": 396, "C23": 102, "C33": 399, "C44": 115, "C55": 115, "C66": 129}}, "structure": {"cell": {"a": 6.248, "b": 5.41, "c": 5.039}, "sites": [["Ga", "2a", 0, 0.1661, 0], ["Al", "2a", 0, 0.8314, 0.4996], ["Al", "4b", 0.2499, 0.3339, 0.4995], ["N", "2a", 0, 0.1651, 0.3899], ["N", "2a", 0, 0.8248, 0.876], ["N", "4b", 0.2444, 0.6631, 0.3758]], "relaxed_in": "r²SCAN", "starting_structure": "a calculated one from the Alexandria database"}, "ground_state": {"method": "r²SCAN", "program": "dft", "energy_above_hull_meV_per_atom": 2, "magnetic_order": "none"}, "notes_on_the_results": {"notes": ["The longitudinal e is largest in size along c, at +1.23 C/m². Of that, −0.55 comes from the electrons with the atoms held, and +1.78 from the atoms' shifts, to which the vibration at 600 cm⁻¹ (72% N and 27% Al, by kinetic energy) gives +1.38.", "A plate's most nearly longitudinal thickness vibration has a coupling k² of up to 4.4%, with the plate's normal along c. Along it, the static permittivity with the cell held is 9.4, and the stiffness against stretching is 399 GPa. A shear thickness vibration's k² is up to 4.3%, with the normal along (x, y, z) = (0.00, 0.57, 0.82). Its motion is along (x, y, z) = (0.00, 0.86, −0.51), with an e of 0.72 C/m² in size and a stiffness at zero field of 143 GPa. The static permittivity along that normal is 9.0.", "In a film that its substrate holds in the plane, the transverse coefficient e₃₁,f, which is the charge on its faces for a stretch in the plane, is up to 0.85 C/m² in size, with the film's normal along c. With that normal, e₃₁,f is −0.85 C/m² for any stretch in the plane. Of the −0.85, +0.45 comes from the electrons with the atoms held, and −1.30 from the atoms' shifts, to which the vibration at 600 cm⁻¹ (72% N and 27% Al, by kinetic energy) gives −1.12. The harvesting figure e₃₁,f²/ε is up to 8.3 GPa, with the normal along c, where the film's relative permittivity is 9.8.", "In size, the largest longitudinal d is 4.0 pC/N, along c. The largest voltage coefficient g of a plate with electrodes on its faces, which is d over the free crystal's permittivity, both along its normal, is 44.4 mV m/N, along c. The largest shear coefficient of any cut is 5.0 pC/N in size, with the field along (x, y, z) = (0.00, 0.53, 0.85), and the shear in a plane that contains the field. The hydrostatic coefficient, which is the polarisation that an equal pressure on all sides gives, is 0.5 pC/N in size. For a field along the polar axis, in whichever sense gives the larger result, the least of the three principal strain coefficients is −1.8 pC/N."]}, "run_times": {"this_property": ["r²SCAN DFPT Γ-point phonons, permittivity and Born charges with their ground state (16 atoms, 54 k-points, 54-point k-mesh for the density and further k-points of its own for the field's response): 25 s on 16 vCPUs (AMD EPYC).", "r²SCAN single point with Berry-phase polarisation, 7 runs (16 atoms, 100 k-points): 20 to 25 s each on 4 vCPUs (AMD EPYC), summing to 2.6 min.", "Together these used 17 vCPU-minutes."]}}